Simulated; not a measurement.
{"fragment": "Rh(EtCp)", "formula": "RhC7H9", "abbreviations": {"EtCp": "ethylcyclopentadienyl, C7H9"}, "face": "Rh(111)", "about": "Part of a network of reactions for the thermal atomic layer deposition of Rh on itself. The slab was cut from the crystal at rev-vdW-DF2's lattice (a = 3.811 Å), and is 6.6 Å thick, with its lowest 50% of atoms held. In rev-vdW-DF2's tests of this slab with Cl, CO and an adatom, a finer k-mesh than the energies' moved an energy of adsorption by up to 0.01 eV (0.6%), a wider cell (where the site was the same) by 0.04 eV (2.1%), and more held layers by 0.06 eV (3.0%), where the percentages are of those energies' mean size. The clean slab has no moment in rev-vdW-DF2, but r²SCAN+rVV10 has a magnetic state that is 3 meV an atom lower, which isn't used.", "method": "Plane-wave PAW DFT. rev-vdW-DF2 made the structures and vibrations, from starts that learned potentials proposed, and r²SCAN+rVV10, optB88-vdW and RPBE are single points on those structures. optB88-vdW is close kin to rev-vdW-DF2, so their agreement shows little, and RPBE has no dispersion, so it binds large fragments too weakly. A star marks what is adsorbed. Each fragment is alone in its cell on a clean face, where a film that grows is crowded and rough. Energies are electronic, with no zero-point energy unless they say so. The slab is Rh64, with its lowest 32 atoms held, in a cell of 1.01 nm² by 25 Å, with a dipole correction. Its k-mesh is 2×2 shifted for structures and 3×3 shifted for energies, which are extrapolated from a Gaussian smearing of 0.2 eV. Each energy had a search for lower electronic states. rev-vdW-DF2's also tested for a magnet, and the other methods have spin only where it found one. Free molecules and solids were relaxed in rev-vdW-DF2 too, in cells and meshes of their own, and each method has one cutoff for them and the slab. Atoms count as bonded within 1.22 times the sum of their covalent radii plus 0.1 Å, and hollows of different stacking aren't told apart. Wavenumbers are with the slab held still, so by the reduced mass the stretch of a bond to one of its atoms is too low, by up to about half where that atom is much the lighter.", "search": "The learned potential PET-MAD relaxed 112 starts, which were made by docking it at random sites. It then tried 96 changes to the lowest. Another learned potential relaxed 144 more starts. DFT relaxed 5 of the proposed structures.", "known_errors": ["Against 9 binding energies of H, O and small molecules on Ru, Rh and Ir, derived from measurements, the mean absolute error was 0.33 eV (29% of the mean size) in rev-vdW-DF2, 0.49 (43%) in r²SCAN+rVV10, 0.33 (29%) in optB88-vdW and 0.29 (25%) in RPBE. In rev-vdW-DF2, all of them were too strong. RPBE's error is mostly that of NH₃ and two alkanes, which it binds too weakly or not at all. In rev-vdW-DF2, 7 differences between them of over 0.2 eV (0.61 on average) were 25% off, and 100% had the right sign. So rev-vdW-DF2 missed our pass mark (0.2 eV and 25%, with differences under 50% off and 85% right in sign). Trends between faces are barely tested. No measured case had a halogen, a precursor or a large ligand, or was on Mo or a compound.", "In all 26 whole reactions that were checked against tabulated enthalpies (of metal halides, carbonyls and RuO₄), all four methods put the way from the gaseous precursor to the film too far uphill, by a mean 1.6 to 1.9 eV a molecule (47% to 57% of the mean size). Their spread doesn't show this error, and how it's shared among the steps is unknown.", "A random 75 early fragments were searched again, about three times as hard and from another seed. In rev-vdW-DF2 that found a state over 0.1 eV lower (3% of a mean formation energy) in 6 of them, by at most 0.8 eV. The larger ones among them had had about 50 to 65 starts on PET-MAD, where later ones have 112."], "formation_energy_eV": {"reaction": "Rh(solid) + 7 CH4(g) → Rh(EtCp)* + 9.5 H2(g)", "rev-vdW-DF2": 5.96, "r²SCAN+rVV10": 6.61, "optB88-vdW": 5.88, "RPBE": 7.77, "range": "1.89 eV, 29% of their mean size (0.73 eV without RPBE)", "signs": "agree"}, "in_rev-vdW-DF2": {"bonded": "Rh to 3 Rh", "bonds_to_the_slab_Å": {"Rh1–Rh(s)": [2.52, 2.52, 2.54]}, "own_bonds_Å": {"C2–C6": 1.52, "Rh1–C9": 2.22, "C6–C9": 1.5, "Rh1–C10": 2.2, "C9–C10": 1.44, "Rh1–C12": 2.2, "C10–C12": 1.43, "Rh1–C14": 2.2, "C12–C14": 1.43, "Rh1–C16": 2.21, "C9–C16": 1.44, "C14–C16": 1.43}, "bader_charge_e": 0.26, "bader_charges_e": {"Rh1": 0.25, "C2": 0.02, "C6": 0.07, "C9": -0.06, "C10": -0.09, "C12": -0.07, "C14": -0.08, "C16": -0.08}, "work_function_eV": {"clean": 5.43, "with_it": 4.27}, "d_band_centre_of_the_bonded_atoms_when_clean_eV": -1.77, "largest_move_of_a_slab_atom_Å": 0.09, "wavenumbers_cm-1": "24 44 49 68 86 95 132 162 221 253 313 332 361 421 546 560 610 753 794 803 805 847 877 880 968 1011 1030 1038 1045 1052 1187 1215 1242 1293 1333 1353 1357 1382 1407 1421 1439 1451 2865 2900 2930 2972 3012 3130 3139 3147 3154", "poses_and_their_eV_above_it_on_the_structures_mesh": [["Rh to 3 Rh", 0.0], ["Rh to 3 Rh", 0.06]], "structure_Å": "Rh1 0.00 0.00 1.95; C2 2.96 2.09 3.55; H3 3.45 1.42 4.28; H4 3.50 3.05 3.56; H5 3.10 1.65 2.55; C6 1.48 2.29 3.86; H7 1.37 2.72 4.88; H8 1.05 3.03 3.17; C9 0.66 1.04 3.80; C10 -0.78 1.00 3.76; H11 -1.44 1.86 3.70; C12 -1.20 -0.37 3.76; H13 -2.22 -0.73 3.71; C14 -0.02 -1.19 3.81; H15 0.01 -2.28 3.80; C16 1.12 -0.32 3.83; H17 2.16 -0.64 3.83; Rh(s) 1.42 -0.78 0.02; Rh(s) -0.01 1.66 0.03; Rh(s) -1.42 -0.77 0.02"}, "run_times": ["a search for a fragment's poses with the learned potential PET-MAD (81 atoms): 461 s on 16 vCPUs (AMD EPYC).", "relaxations with a learned potential, and not DFT (81 atoms): 22 s on one shared H100.", "rev-vdW-DF2 relaxation of a slab, 6 runs (64 to 81 atoms): 27 to 1,041 s each on 16 vCPUs (AMD EPYC, Intel Xeon).", "rev-vdW-DF2 single point on a slab, with a search for lower electronic states, 3 runs (64 to 81 atoms): 18 to 263 s each on 16 vCPUs (AMD EPYC).", "r²SCAN+rVV10 single point on a slab, with a search for lower electronic states, 2 runs (64 to 81 atoms): 101 to 248 s each on 16 vCPUs (AMD EPYC, Intel Xeon).", "optB88-vdW single point on a slab, with a search for lower electronic states, 2 runs (64 to 81 atoms): 40 to 70 s each on 16 vCPUs (AMD EPYC).", "RPBE single point on a slab, with a search for lower electronic states, 2 runs (64 to 81 atoms): 29 to 73 s each on 16 vCPUs (AMD EPYC, Intel Xeon).", "rev-vdW-DF2 force constants of an adsorbate by finite differences in the DFT code, 3 runs (81 atoms): 430 to 827 s each on 16 vCPUs (AMD EPYC, Intel Xeon)."]}